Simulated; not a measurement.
{"formula": "Ni2CoTi3(PO4)6", "space_group": "P1", "property": "Bader charges", "method": {"name": "r²SCAN+U (U = 2.4 eV on Ni, 2.3 eV on Co and 1.4 eV on Ti), with Bader's analysis of the density", "program": "our DFT code", "known_error": "In our tests on over 100 crystals, our DFT code's and VASP's mean charges of an element differed by 0.01 e in the median, and by about 0.3 e at most, in perchlorates, where our DFT code's match a calculation with all the electrons."}, "notes": ["Sites are numbered by element in the order of the structure's list, and are given only where an element's atoms differ by 0.05 e or more.", "A Bader charge is not an oxidation state: in a salt it's usually smaller, and in an alloy it also counts how the atoms share the space.", "Our own script averages the atoms' charges, and gives any maximum of the density on a bond between two like atoms of a non-metal or metalloid to those atoms.", "The remaining notes are on the crystal's structure and ground state.", "In our tests on oxides, the gap in r²SCAN with a U missed measured ones by 0.5 eV on average, and was about as often too wide as too narrow.", "r²SCAN+U can choose the wrong magnetic order, or give one to a crystal that really has none.", "With a U, an order of the d orbitals can distort a crystal far more than it really does."], "caution": "The crystal's structure or ground state is in some doubt; see the notes after the results.", "structure": {"cell": {"a": 8.396, "b": 8.404, "c": 8.407, "alpha": 61.21, "beta": 61.19, "gamma": 61.26}, "sites": [["Ni", "1a", 0, 0, 0], ["Ni", "1a", 0.5001, 0.4987, 0.4994], ["Co", "1a", 0.1414, 0.1375, 0.1374], ["Ti", "1a", 0.3531, 0.3523, 0.3525], ["Ti", "1a", 0.6435, 0.6422, 0.6434], ["Ti", "1a", 0.856, 0.8556, 0.855], ["P", "1a", 0.0459, 0.7449, 0.4539], ["P", "1a", 0.2445, 0.543, 0.9508], ["P", "1a", 0.4544, 0.0442, 0.7449], ["P", "1a", 0.5432, 0.9492, 0.2452], ["P", "1a", 0.7465, 0.4535, 0.0446], ["P", "1a", 0.9503, 0.2447, 0.5424], ["O", "1a", 0, 0.8132, 0.6162], ["O", "1a", 0.045, 0.8991, 0.261], ["O", "1a", 0.0863, 0.7431, 0.9424], ["O", "1a", 0.1155, 0.3126, 0.494], ["O", "1a", 0.1806, 0.3915, 0.9809], ["O", "1a", 0.2445, 0.5858, 0.4412], ["O", "1a", 0.2614, 0.0429, 0.8992], ["O", "1a", 0.3126, 0.4944, 0.1157], ["O", "1a", 0.3918, 0.977, 0.1822], ["O", "1a", 0.4066, 0.5701, 0.7524], ["O", "1a", 0.4417, 0.243, 0.586], ["O", "1a", 0.4934, 0.1151, 0.3124], ["O", "1a", 0.5188, 0.8895, 0.6592], ["O", "1a", 0.5713, 0.7511, 0.4069], ["O", "1a", 0.5877, 0.4399, 0.2435], ["O", "1a", 0.6168, 0.9987, 0.8129], ["O", "1a", 0.6601, 0.5177, 0.8902], ["O", "1a", 0.7429, 0.9424, 0.086], ["O", "1a", 0.7516, 0.4062, 0.5712], ["O", "1a", 0.8136, 0.6168, 0.9985], ["O", "1a", 0.8907, 0.6592, 0.5186], ["O", "1a", 0.9016, 0.2614, 0.0422], ["O", "1a", 0.9425, 0.086, 0.7424], ["O", "1a", 0.9798, 0.1825, 0.3903]], "relaxed_in": "r²SCAN+U (U = 2.4 eV on Ni, 2.3 eV on Co and 1.4 eV on Ti)", "starting_structure": "a calculated one from the Materials Project"}, "values": {"mean_charges_e": {"Ni": 1.47, "Co": 1.53, "Ti": 2.48, "P": 3.9, "O": -1.47}, "charges_of_unlike_sites_e": {"O1": -1.44, "O2": -1.51, "O3": -1.47, "O4": -1.42, "O5": -1.53, "O6": -1.48, "O7": -1.51, "O8": -1.42, "O9": -1.53, "O10": -1.47, "O11": -1.48, "O12": -1.42, "O13": -1.44, "O14": -1.47, "O15": -1.48, "O16": -1.44, "O17": -1.44, "O18": -1.48, "O19": -1.47, "O20": -1.44, "O21": -1.44, "O22": -1.51, "O23": -1.47, "O24": -1.53}, "mean_basin_volumes_Å3": {"Ni": 10.3, "Co": 8.8, "Ti": 6.8, "P": 2.8, "O": 15.0}}, "ground_state": {"method": "r²SCAN+U", "program": "our DFT code", "energy_above_hull_meV_per_atom": 28, "magnetic_order": "ferrimagnetic", "kind_of_order_is_decided_in_this_method": false}, "notes_on_the_results": {"notes": ["The remaining notes are on the crystal's structure and ground state.", "The crystal's structure is within 0.1 Å of space group R3.", "The crystal's relaxation began in space group R3 with 36 atoms in the primitive cell, and didn't keep that symmetry.", "The magnetic order is undecided, since the lowest states are too close to rank with confidence."]}, "run_times": {"this_property": ["Our DFT code, r²SCAN+U single point with Bader charges (36 atoms, 120 k-points, spin-polarised): 4.6 min on 16 vCPUs (AMD EPYC)."]}}